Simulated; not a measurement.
{"formula": "C15H10N4O2", "space_group": "P-1", "property": "effective masses", "method": {"name": "r²SCAN+rVV10 without spin–orbit coupling or phonons, as the bare bands' conductivity masses, averaged over each edge's carriers at 300 K", "program": "The DFT code and BoltzTraP2 26.3.1"}, "notes": ["A carrier's mass is the harmonic mean over directions.", "The distance to the next band is the least at one k-point, among the states within 0.1 eV of the edge.", "A density-of-states mass gives the effective density of states at 300 K, and can lie under the conductivity mass where a band isn't parabolic.", "Values are capped at 50 mₑ. A heavier mass is only rough, and the interpolation's noise can make it far too light.", "Coordinates of k are in the reciprocal axes of the conventional cell.", "The remaining notes are on the crystal's structure and ground state.", "In a crystal of molecules, the gap in r²SCAN+rVV10 was typically 35 to 45% narrower than by G₀W₀ in our tests."], "caution": "Some of these results are doubtful; see the notes after them.", "values": {"electron_mass_mₑ": 9.3, "electron_masses_by_direction_mₑ": {"at 5° from [1−10]": 3.4, "at 15° from [110]": 38, "normal to the ab plane": "over 50"}, "electron_density_of_states_mass_mₑ": 11, "effective_density_of_conduction_states_at_300_K_per_cm3": 9e+20, "conduction_bottom_at": "near k = (0.16, 0.27, 0.4)", "distance_to_the_next_conduction_band_eV": 0.05, "hole_mass_mₑ": 14, "hole_masses_by_direction_mₑ": {"at 17° from [10−1]": 7.5, "at 30° from [1−11]": 19, "at 18° from [110]": 33}, "hole_density_of_states_mass_mₑ": 10, "effective_density_of_valence_states_at_300_K_per_cm3": 8e+20, "valence_top_at": "near k = (0.03, 0.17, −0.17)", "distance_to_the_next_valence_band_eV": 0.08}, "structure": {"cell": {"a": 5.619, "b": 8.001, "c": 13.276, "alpha": 74.92, "beta": 88.02, "gamma": 91.05}, "sites": [["C", "2i", 0.0299, 0.1594, 0.063], ["C", "2i", 0.0488, 0.6218, 0.094], ["C", "2i", 0.0767, 0.5404, 0.6999], ["C", "2i", 0.1291, 0.4136, 0.2524], ["C", "2i", 0.1611, 0.3321, 0.8603], ["C", "2i", 0.1947, 0.4941, 0.1496], ["C", "2i", 0.2211, 0.4144, 0.7559], ["C", "2i", 0.2473, 0.0175, 0.6222], ["C", "2i", 0.2547, 0.1563, 0.5337], ["C", "2i", 0.274, 0.823, 0.8483], ["C", "2i", 0.3125, 0.1982, 0.9194], ["C", "2i", 0.3604, 0.7536, 0.4222], ["C", "2i", 0.364, 0.8927, 0.3339], ["C", "2i", 0.4382, -0.0043, 0.6873], ["C", "2i", 0.4495, 0.2715, 0.5114], ["H", "2i", 0.1243, 0.6047, 0.6191], ["H", "2i", 0.0953, 0.9286, 0.6413], ["H", "2i", 0.1059, 0.1737, 0.4825], ["H", "2i", 0.2411, 0.3132, 0.2957], ["H", "2i", 0.2083, 0.6639, 0.4378], ["H", "2i", 0.2185, 0.9139, 0.2809], ["H", "2i", 0.335, 0.0165, 0.0617], ["H", "2i", 0.355, 0.4607, 0.1122], ["H", "2i", 0.3814, 0.3757, 0.7213], ["H", "2i", 0.4531, 0.3803, 0.4426], ["O", "2i", 0.4479, 0.8538, 0.7739], ["O", "2i", 0.4998, 0.155, 0.883], ["N", "2i", 0.0725, 0.9148, 0.8446], ["N", "2i", 0.1029, 0.7112, 0.9917], ["N", "2i", 0.2342, 0.1174, 0.0198], ["N", "2i", 0.305, 0.6979, 0.9338]], "relaxed_in": "r²SCAN+rVV10", "starting_structure": "a measured one from the Crystallography Open Database"}, "ground_state": {"method": "r²SCAN+rVV10", "program": "dft", "energy_above_hull_meV_per_atom": 234, "magnetic_order": "none"}, "notes_on_the_results": {"notes": ["Electrons, whose edge lies at a point near k = (0.16, 0.27, 0.4): 3.41 mₑ at 5° from [1−10], 38.1 at 15° from [110] and 460 normal to the ab plane, with a harmonic mean of 9.32. Their density-of-states mass, with all bands and valleys, is 10.9 mₑ. At the edge's own wavevector, the next band lies 0.24 eV higher. Among the states within 0.1 eV of the edge, that vertical distance falls to about 0.05 eV.", "HSE06 puts the valence top at zone-boundary point k = (0, 0, 0.5), so the holes' masses may differ from these.", "The remaining notes are on the crystal's structure and ground state.", "Its volume ends 7% smaller than in the measured structure from which it began. The calculation leaves out thermal and zero-point expansion."], "on_the_method": {"known_error": "We have no test on crystals of molecules or on bands as narrow as its electrons' and holes', whose masses depend strongly on the functional, and whose real carriers often hop as small polarons."}}, "run_times": {"this_property": ["r²SCAN+rVV10 single point with band energies, 6 runs (62 atoms, 24 k-points): from 10 s (bands at 2 k-points) to 75 s (bands at 298 k-points) on 16 vCPUs, summing to 3.9 min.", "BoltzTraP2, band interpolation and Boltzmann transport (62 atoms, 4 bands, 351 irreducible k-points): 6 s on 4 vCPUs (AMD EPYC).", "Together these used 63 vCPU-minutes."]}}